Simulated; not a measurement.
{"formula": "Cu2Al2Se3S", "space_group": "C2", "property": "point defect", "of": {"defect": "S on Se's site", "site": ["Se", "4c", 0.2502, 0.7341, 0.7502]}, "method": {"name": "DD-RSH-CAM supercell at one k-point, with the atoms held where r²SCAN left them after a search in PBEsol, and corrected for its size", "program": "VASP 6.6.1, with our DFT code for the band gap and the permittivities, and pydefect 0.10.1 for the correction", "known_error": "This sort of defect wasn't checked systematically, but donors' levels deeper than 0.1 eV were 0.4 eV from measured ones on average, and anion vacancies' 0.2 eV."}, "notes": ["An electron that might trap itself beside it wasn't sought. Only the nearest neighbours are listed, so longer bonds may be left out.", "The remaining notes are on the crystal's structure and ground state.", "r²SCAN puts Cu's and Ag's filled d levels too high, so such a compound's gap is typically 0.6 to 1.1 eV too narrow, and can close."], "values": {"host_band_gap_eV": 3.21, "stable_charges": [0], "transition_levels": []}, "structure": {"cell": {"a": 12.183, "b": 5.52, "c": 5.516, "beta": 116.53}, "sites": [["Cu", "4c", 0.1179, 0, 0.8519], ["Al", "4c", 0.1227, 0.4793, 0.3787], ["Se", "2a", 0, 0.7332, 0], ["Se", "4c", 0.2502, 0.7341, 0.7502], ["S", "2b", 0, 0.2471, 0.5]], "relaxed_in": "r²SCAN", "starting_structure": "a calculated one from the Open Quantum Materials Database"}, "ground_state": {"method": "r²SCAN", "program": "our DFT code", "energy_above_hull_meV_per_atom": 4, "magnetic_order": "none"}, "notes_on_the_results": {"notes": ["Charges from +2 to −2 were calculated, in a supercell of 48 atoms whose images lie 10.3 Å apart. There, at one mean-value k-point, away from Γ, VASP relaxed 16 defect structures with PBEsol, and then, with r²SCAN, the best at each charge that the defect held. A relaxation stops, often at its first step in the second functional, once it is predicted to gain under 4 meV more in the first or 8 meV in the second, and that gain is counted. One that runs out of steps may have up to 50 meV left. The size correction (after Kumagai and Oba) uses a static permittivity of 8.5 to 8.9 by axis. Of two sites it is on the one that is lowest at a charge of 0, by 0.03 eV in PBEsol. Its other charges were started only there, and on another site its levels may differ.", "VASP then ran DD-RSH-CAM on three of the defect's structures and on the perfect cell, with the atoms held. Those are the states that were stable in r²SCAN or might become so, and the hybrid hasn't tested any other charge. The valence-band top is the perfect cell's highest level, moved by r²SCAN's step from its k-point to the true top, and the gap of 3.2 eV is DD-RSH-CAM's by our DFT code. DD-RSH-CAM's share of exact exchange falls from 100% at short range to 15% at long range, which is the inverse of the crystal's electronic permittivity, and is half way between at 0.4 Å. In our tests DD-RSH-CAM gives Cu₂O its measured gap, but makes those of CuCl, CuBr and CuI 0.5 to 0.8 eV too wide.", "The defect is neutral at every Fermi level, with no level found in the gap. No positive state was found to be stable in the gap. No negative state was found to be stable in the gap (though the crossing (0/−2) lies only 0.18 eV inside the conduction band).", "Counting from the valence-band top, the study from r²SCAN's energies, in HSE06's gap of 2.5 eV, has no level in the gap.", "At a charge of 0, it has 2 Al at 2.29 Å and 2 Cu at 2.31 Å, where Se had 2 Al at 2.39 Å and 2 Cu at 2.43 Å."]}, "run_times": {"this_property": ["Our DFT code, r²SCAN DFPT permittivity and Born charges with their ground state (8 atoms, 96 k-points, further k-points of its own for the field's response): 49 s on 16 vCPUs (AMD EPYC).", "Our DFT code, RPA@r²SCAN dielectric matrix at one q-point with its ground state (8 atoms, 4 k-points, 692 empty bands, 150 eV screening cutoff): 14 s on 16 vCPUs (AMD EPYC).", "Our DFT code, DD-RSH-CAM single point (8 atoms, 60 k-points): 55 s on 16 vCPUs (AMD EPYC).", "Our DFT code, DD-RSH-CAM's screened stand-in single point with band energies (8 atoms, 60 k-points, bands at 2 k-points): 63 s on 16 vCPUs (AMD EPYC).", "Our DFT code, r²SCAN single point (8 atoms, 60 k-points): 9 s on 4 vCPUs (Intel Xeon).", "Our DFT code, HSE06 single point with band energies (8 atoms, 60 k-points, bands at 2 k-points): 64 s on 16 vCPUs (AMD EPYC).", "Our DFT code, r²SCAN single point with band energies (8 atoms, 135 k-points, bands at 4 k-points): 18 s on 4 vCPUs (Intel Xeon 6975P-C).", "Our DFT code, r²SCAN DFPT Γ-point phonons, permittivity and Born charges with their ground state (8 atoms, 96 k-points, further k-points of its own for the field's response): 1.9 min on 4 vCPUs (AMD EPYC 9R45).", "pydefect, finite-size charge corrections, 17 runs: 2 to 3 s each on 4 vCPUs (AMD EPYC), summing to 35 s.", "Its runs, timed or not, include those on the perfect crystal, and the semilocal search for the defect's structures."]}}